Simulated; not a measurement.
{"formula": "La3Au4Ge2", "space_group": "C2/m", "property": "Bader charges", "method": {"name": "r²SCAN, with Bader's analysis of the density", "program": "our DFT code", "known_error": "In our tests on over 100 crystals, our DFT code's and VASP's mean charges of an element differed by 0.01 e in the median, and by about 0.3 e at most, in perchlorates, where our DFT code's match a calculation with all the electrons."}, "notes": ["Sites are numbered by element in the order of the structure's list, and are given only where an element's atoms differ by 0.05 e or more.", "A Bader charge is not an oxidation state: in a salt it's usually smaller, and in an alloy it also counts how the atoms share the space.", "Our own script averages the atoms' charges, and gives any maximum of the density on a bond between two like atoms of a non-metal or metalloid to those atoms.", "Electrons between the atoms, as in an electride, count as an atom's unless the density has a maximum there.", "The values leave out spin–orbit coupling."], "values": {"mean_charges_e": {"La": 1.68, "Au": -0.96, "Ge": -0.6}, "charges_of_unlike_sites_e": {"Au1": -1.0, "Au2": -0.91}, "mean_basin_volumes_Å3": {"La": 21.8, "Au": 26.2, "Ge": 23.2}}, "structure": {"cell": {"a": 11.27, "b": 4.537, "c": 8.981, "beta": 109.28}, "sites": [["La", "2a", 0, 0, 0], ["La", "4i", 0.3355, 0, 0.3348], ["Au", "4i", 0.0583, 0, 0.3856], ["Au", "4i", 0.2836, 0, 0.9364], ["Ge", "4i", 0.393, 0, 0.7221]], "relaxed_in": "r²SCAN", "starting_structure": "a calculated one from the Alexandria database"}, "ground_state": {"method": "r²SCAN", "program": "our DFT code", "energy_above_hull_meV_per_atom": 7, "magnetic_order": "none"}, "run_times": {"this_property": ["Our DFT code, r²SCAN single point with Bader charges (9 atoms, 480 k-points): 18 s on 16 vCPUs (AMD EPYC)."]}}